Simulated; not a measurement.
{"reaction": "Rh(acac)(C4H6) → Rh(acac) + butadiene", "what": "Loss of C4H6 from (acetylacetonato)(butadiene)rhodium as a neutral molecule, in the gas", "ligands": {"acac": "acetylacetonato", "C4H6": "butadiene"}, "about": "Each species is calculated as one uncharged molecule in vacuum, in its lowest form found, whatever its form in a real solid, liquid or vapour. Molecules are chosen to fill series, and some have never been made.", "series": ["Loss of C4H6 from M(acac)(C4H6) as a neutral molecule, in the gas", "Loss of L from Rh(acac)L as a neutral molecule, in the gas", "Loss of C4H6 from Rh(C4H6)Z as a neutral molecule, in the gas"], "method": {"program": "The DFT code, in Gaussian basis sets, with all electrons and scalar relativity (X2C).", "structures": "Shapes, conformers and spins were searched with the learned potential OrbMol-v2. The lowest few of each spin were then relaxed in PBE0-D3(BJ), which also gave the harmonic vibrations. That used x2c-TZVPPall on C and H, and the energies' basis on other atoms.", "energies": "Single points on those structures, each with a search for lower electronic states, in x2c-TZVPPall (quadruple zeta from K on) with added diffuse functions, and with no counterpoise correction. Open shells are unrestricted, and so is a singlet where that lowers it. Each species has the spin that is lowest in ωB97M-V, which is the main method. ωB97M(2) is a double hybrid. Its second-order term can fail badly for a partly filled d shell, above all in the first row.", "CCSD(T)": "On restricted Hartree–Fock orbitals, in x2c-TZVPPall, plus MP2's change on going to x2c-QZVPPall with added diffuse functions. Hf to Hg instead have cc-pwCVTZ-PP and cc-pwCVQZ-PP, with core potentials. The valence is correlated, with any shells just under it, and the rest is frozen. It isn't extrapolated to a complete basis.", "thermal_terms": "An ideal gas at 1 bar, of rigid rotors with PBE0-D3(BJ)'s unscaled harmonic vibrations. The entropy of modes under about 100 cm⁻¹ is damped by Grimme's formula. Only one conformer counts, so entropies and free energies of floppy molecules are rough. All the methods share these terms, and the spin–orbit shift.", "charges_and_bond_orders": "Intrinsic charges and spin populations come from the DFT code's own form of intrinsic atomic orbitals, and bond orders are Wiberg–Mayer indices in similar orbitals.", "spin_orbit_coupling": "Its shift is that of self-consistent two-component PBE0, in a triple-zeta basis with spin–orbit core potentials on heavy atoms. A light degenerate radical has its first-order lowering instead, and a free F, Cl or Br atom has its hydride's shift plus that lowering (an atom's from the DFT code's built-in PBE atom)."}, "check_against_measurements": "This reaction counts as unchecked, as the check had too few cases like it. On 25 measured binding enthalpies of neutral ligands (mostly CO on transition metals, and amines and ethers on group 13), ωB97M-V is off by a mean of 13 kJ/mol (12%), and misses the marks that were set beforehand.", "check_of_the_search": "Of 139 random reactions that were searched again, with 2.5 times the effort and other random starts, 0 of 263 species and 2 of 32 saddles came out over 4 kJ/mol lower. The largest fall in a barrier was 41 kJ/mol (13%). The reaction enthalpies moved by a mean of 0.1 kJ/mol (0.04%). That leaves out 1 whose repeat hadn't ended.", "doubts": ["Some of these results are doubtful; see the notes after them."], "products_less_reactants": {"enthalpy_at_298_K_kJ_per_mol": {"ωB97M-V": 285.5, "PBE0-D3(BJ)": 304.7, "r²SCAN-D4": 326.2, "ωB97M(2)": 334.2, "CCSD(T)": 327.4}, "agreement": "The 5 values agree on its sign. They span 49 kJ/mol, or 17% of ωB97M-V's.", "its_parts_kJ_per_mol": {"ωB97M-V electronic energy": 295.4, "spin–orbit shift": -2.9, "PBE0-D3(BJ) zero-point energy": -10.3, "heating to 298 K": 3.3}, "PBE0-D3(BJ)_entropy_at_298_K_J_per_mol_K": 195, "ωB97M-V_Gibbs_energy_at_1_bar_kJ_per_mol": {"298 K": 227, "500 K": 187, "700 K": 146}, "D3(BJ)_dispersion's_part_of_PBE0's_value_kJ_per_mol": 13.3}, "the_broken_bond_in_PBE0-D3(BJ)": {"ligand": "C4H6", "binds": "by 4 of its 4 possible donor atoms", "distances_Å": {"Rh–C": [2.066, 2.066, 2.109, 2.11]}, "sum_of_those_bonds'_orders": 2.04, "ligand's_intrinsic_charge_e": -0.16, "ligand's_Bader_charge_e": -0.09, "electronic_energy_to_part_the_unrelaxed_fragments_kJ_per_mol": 467, "their_relaxation_afterwards_kJ_per_mol": {"the rest": -14, "the ligand": -138}}, "ceilings_on_the_rate": {"method": "A rough ceiling, as no path was searched: the equilibrium constant, times the rate at which the two products would rejoin if every collision of hard spheres 5 Å across did so, and at most kT/h. A barrier to rejoining, a change of spin or the need to line up makes the real rate lower, perhaps by powers of ten. It's the forward rate alone, in the high-pressure limit, so a small molecule at a reactor's pressure can be far slower, and a surface far faster. The rates aren't checked against measurements, and an error of 10 kJ/mol changes one 8-fold at 300 °C. The methods share their entropies, whose error can be tenfold too, and isn't in the spread.", "200 °C": {"log10_of_the_rate_per_s": {"ωB97M-V": -11.4, "PBE0-D3(BJ)": -13.6, "r²SCAN-D4": -15.9, "ωB97M(2)": -16.8, "CCSD(T)": -16.1}, "spread_across_methods_in_powers_of_ten": 5.4, "in_ωB97M-V": {"set_by": "the products' parting", "ΔH_kJ_per_mol": 284, "log10_of_the_prefactor_of_exp(−ΔH/RT)_per_s": 19.9}}, "300 °C": {"log10_of_the_rate_per_s": {"ωB97M-V": -5.9, "PBE0-D3(BJ)": -7.7, "r²SCAN-D4": -9.7, "ωB97M(2)": -10.4, "CCSD(T)": -9.8}, "spread_across_methods_in_powers_of_ten": 4.4, "in_ωB97M-V": {"set_by": "the products' parting", "ΔH_kJ_per_mol": 283, "log10_of_the_prefactor_of_exp(−ΔH/RT)_per_s": 19.8}}, "400 °C": {"log10_of_the_rate_per_s": {"ωB97M-V": -2.1, "PBE0-D3(BJ)": -3.6, "r²SCAN-D4": -5.3, "ωB97M(2)": -5.9, "CCSD(T)": -5.3}, "spread_across_methods_in_powers_of_ten": 3.8, "in_ωB97M-V": {"set_by": "the products' parting", "ΔH_kJ_per_mol": 281, "log10_of_the_prefactor_of_exp(−ΔH/RT)_per_s": 19.7}}}, "species": [{"species": "Rh(acac)(C4H6)", "name": "(acetylacetonato)(butadiene)rhodium", "formula": "C9H13O2Rh", "spin": "singlet", "spins_tried": ["singlet", "triplet"], "starts_relaxed": {"by the learned potential": 54, "by DFT, until clearly higher": 3}, "in_PBE0-D3(BJ)": {"bonds_to_the_centre": [{"ligand": "acac", "count": 1, "binds": "by 2 of its 2 possible donor atoms", "distances_Å": {"Rh–O": [2.033, 2.033]}, "sum_of_those_bonds'_orders": 0.71, "ligand's_intrinsic_charge_e": -0.52}, {"ligand": "C4H6", "count": 1, "binds": "by 4 of its 4 possible donor atoms", "distances_Å": {"Rh–C": [2.066, 2.066, 2.109, 2.11]}, "sum_of_those_bonds'_orders": 2.04, "ligand's_intrinsic_charge_e": -0.16}], "angles_degrees": {"C4H6–Rh–O": [135], "O–Rh–O": [90]}, "centre's_charge_e": {"intrinsic": 0.67, "Bader": 0.72}, "dipole_moment_D": 1.06, "highest_filled_level_eV": -6.0, "orbital_gap_eV": 4.99, "zero_point_energy_kJ_per_mol": 530.3, "entropy_at_298_K_J_per_mol_K": 473, "strongest_harmonic_infrared_bands_[cm⁻¹,km/mol]": [[1448, 142], [1473, 65], [1502, 62], [1577, 373], [1640, 510]], "atoms_Å": "Rh 0.000 0.000 0.000; C -1.243 -3.529 2.146; C -0.662 -2.693 1.044; O -0.656 -1.447 1.268; C -0.177 -3.324 -0.104; C 0.428 -2.681 -1.186; C 0.952 -3.506 -2.325; O 0.598 -1.433 -1.312; H -1.198 -4.594 1.929; H -2.283 -3.236 2.304; H -0.707 -3.323 3.074; H -0.248 -4.401 -0.144; H 0.475 -3.183 -3.252; H 0.780 -4.571 -2.182; H 2.023 -3.324 -2.435; C -0.121 1.494 1.484; C -0.916 1.813 0.373; C -0.297 1.823 -0.924; C 1.069 1.513 -1.009; H -0.623 1.232 2.408; H 0.883 1.886 1.603; H -1.998 1.844 0.436; H -0.929 1.861 -1.804; H 1.472 1.266 -1.984; H 1.791 1.900 -0.299"}}, {"species": "Rh(acac)", "name": "(acetylacetonato)rhodium", "formula": "C5H7O2Rh", "spin": "singlet", "⟨S²⟩_in_ωB97M-V": 0.205, "spins_tried": ["singlet", "triplet", "quintet"], "electronic_energies_of_other_low_spins_over_this_one_kJ_per_mol": {"triplet": {"ωB97M-V": 5.8, "PBE0-D3(BJ)": 5.3, "r²SCAN-D4": 14.2, "ωB97M(2)": 17.9}}, "starts_relaxed": {"by the learned potential": 58, "by DFT, until clearly higher": 3}, "in_PBE0-D3(BJ)": {"bonds_to_the_centre": [{"ligand": "acac", "count": 1, "binds": "by 2 of its 2 possible donor atoms", "distances_Å": {"Rh–O": [1.939, 1.939]}, "sum_of_those_bonds'_orders": 1.17, "ligand's_intrinsic_charge_e": -0.42}], "angles_degrees": {"O–Rh–O": [99]}, "centre's_charge_e": {"intrinsic": 0.42, "Bader": 0.56}, "centre's_intrinsic_spin_population": 0.0, "dipole_moment_D": 1.09, "highest_filled_level_eV": -5.33, "orbital_gap_eV": 3.78, "zero_point_energy_kJ_per_mol": 296.0, "entropy_at_298_K_J_per_mol_K": 392, "strongest_harmonic_infrared_bands_[cm⁻¹,km/mol]": [[626, 41], [1445, 157], [1469, 73], [1562, 301], [1592, 181]], "atoms_Å": "Rh 0.000 0.000 0.000; C -3.262 1.491 -2.157; C -2.381 1.112 -1.005; O -1.283 0.565 -1.340; C -2.804 1.373 0.302; C -2.122 1.093 1.490; C -2.747 1.453 2.804; O -0.980 0.542 1.583; H -4.192 1.948 -1.828; H -3.487 0.603 -2.751; H -2.730 2.189 -2.807; H -3.771 1.845 0.406; H -2.853 0.554 3.414; H -3.722 1.919 2.679; H -2.089 2.136 3.345"}}, {"species": "butadiene", "name": "1,3-butadiene", "formula": "C4H6", "smiles": "C=CC=C", "spin": "singlet"}], "notes_on_the_results": {"doubts": ["ωB97M-V's reaction energy is 42 kJ/mol below CCSD(T)'s 337 (both electronic), so the main value is unsure.", "In ωB97M-V, Rh(acac) is a mixture of spins (⟨S²⟩ is 0.20, against 0.00 for a pure singlet), and its energy isn't corrected for that.", "In ωB97M-V the triplet of Rh(acac) is only 6 kJ/mol higher, which is too little to be sure of its spin."]}, "run_times": ["search over shapes, conformers and spins, with the learned potential OrbMol-v2, 3 runs (10 to 25 atoms): 28 to 249 s each on 4 vCPUs (AMD EPYC).", "PBE0-D3(BJ) relaxations and vibrations, in the DFT code (25 atoms): 728 s on 16 vCPUs (Intel Xeon).", "single points in four functionals, with PBE0's charges and bond orders, in the DFT code (25 atoms): 299 s on 16 vCPUs (AMD EPYC).", "PBE0-D3(BJ) relaxations and vibrations, in the DFT code (15 atoms): 848 s on 8 vCPUs (AMD EPYC).", "single points in four functionals, with PBE0's charges and bond orders, in the DFT code, 2 runs (15 atoms): 363 s each on 8 vCPUs (AMD EPYC).", "PBE0-D3(BJ) relaxations and vibrations, in the DFT code (10 atoms): 17 s on 4 vCPUs (AMD EPYC).", "single points in four functionals, with PBE0's charges and bond orders, in the DFT code (10 atoms): 33 s on 4 vCPUs (AMD EPYC).", "PBE0 single points without and with spin–orbit coupling, in the DFT code (25 atoms): 32 s on 8 vCPUs (AMD EPYC).", "CCSD(T) in a triple-zeta basis, and MP2 in a quadruple-zeta one, in the DFT code (25 atoms): 60 s on one H100.", "PBE0 single points without and with spin–orbit coupling, in the DFT code, 2 runs (10 to 15 atoms): 4 to 211 s each on 4 vCPUs (AMD EPYC).", "CCSD(T) in a triple-zeta basis, and MP2 in a quadruple-zeta one, in the DFT code (15 atoms): 481 s on 16 vCPUs (AMD EPYC).", "CCSD(T) in a triple-zeta basis, and MP2 in a quadruple-zeta one, in the DFT code (10 atoms): 13 s on 8 vCPUs (AMD EPYC).", "PBE0-D3(BJ) single points of the two unrelaxed fragments, in the DFT code (15 atoms): 117 s on 8 vCPUs (Intel Xeon)."]}